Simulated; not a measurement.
{"formula": "CsInCl3", "space_group": "I4/m", "property": "relaxed structure and ground state", "method": {"name": "PBE", "program": "dft", "in_general": "The crystal is relaxed with density functional theory in a plane-wave PAW code, using PBE, a GGA functional, with spin. DFT starts from a learned potential's guess (PET-MAD or PET-OMat) where that lies near the starting structure, and from the starting structure too where the guess goes far. A few collinear magnetic orders are tried wherever a moment survives, and the relaxation keeps the starting symmetry unless such an order lowers it. All this is at 0 K, for perfectly ordered crystals, without zero-point energy, spin–orbit coupling, a Hubbard U or long-range dispersion forces."}, "structure": {"cell": {"a": 17.492, "c": 11.272}, "sites": [["Cs", "4d", 0, 0.5, 0.25], ["Cs", "16i", 0.1077, 0.2054, 0.2297], ["In", "2a", 0, 0, 0], ["In", "2b", 0, 0, 0.5], ["In", "8h", 0.0945, 0.6967, 0], ["In", "8h", 0.2174, 0.4108, 0], ["Cl", "4e", 0, 0, 0.2727], ["Cl", "8h", 0.0587, 0.839, 0], ["Cl", "8h", 0.0481, 0.338, 0], ["Cl", "8h", 0.127, 0.5543, 0], ["Cl", "8h", 0.2364, 0.7332, 0], ["Cl", "8h", 0.3546, 0.5234, 0], ["Cl", "16i", 0.0952, 0.6989, 0.229]], "relaxed_in": "PBE", "starting_structure": "a calculated one from the Open Quantum Materials Database", "before_relaxation": {"space_group": "I4/m", "cell": {"a": 17.144, "c": 11.125}, "sites": [["Cs", "4d", 0, 0.5, 0.25], ["Cs", "16i", 0.1081, 0.2121, 0.2206], ["In", "2a", 0, 0, 0], ["In", "2b", 0, 0, 0.5], ["In", "8h", 0.0928, 0.6943, 0], ["In", "8h", 0.244, 0.4163, 0], ["Cl", "4e", 0, 0, 0.2711], ["Cl", "8h", 0.0482, 0.8363, 0], ["Cl", "8h", 0.0486, 0.351, 0], ["Cl", "8h", 0.1374, 0.5544, 0], ["Cl", "8h", 0.2351, 0.7421, 0], ["Cl", "8h", 0.3642, 0.5626, 0], ["Cl", "16i", 0.0942, 0.6995, 0.2325]]}}, "values": {"volume_Å3_per_atom": 34.49, "density_g_per_cm3": 3.41, "formation_energy_eV_per_atom": -1.508, "band_gap_eV": 1.87, "least_direct_gap_eV": 2.02, "magnetic_order": "none"}, "notes_on_the_results": {"notes": ["Relaxed CsInCl₃: space group I4/m, 50 atoms in the primitive cell, 34.49 Å³ per atom, 3.41 g/cm³", "Neighbours: Cs1 has 12 Cl (4 at 3.71, 4 at 3.86 and 4 at 4.08 Å) [CsCl₁₂ cuboctahedron]. Cs2 has 11 Cl at 3.54 to 4.33 Å [1 more Cl at 5.07 Å]. In1 has 6 Cl (4 at 3.00 and 2 at 3.07 Å) [InCl₆ octahedron]. In2 and In3 have 6 Cl at 2.55 to 2.58 Å [InCl₆ octahedron]. In4 has 6 Cl at 2.97 to 3.22 Å [InCl₆ octahedron, angles 81 to 114°]. Cl1, Cl2, Cl5 and Cl7 have 2 In (1 at 2.56 to 2.58 and 1 at 3.00 to 3.17 Å) (174 to 180° apart) and 4 Cs at 3.76 to 4.09 Å. Cl3 and Cl4 have 2 In (1 at 2.55 to 2.57 and 1 at 2.97 to 3.22 Å) (161 to 170° apart) and 4 Cs (2 at 3.63 to 3.71 and 2 at 4.08 to 4.33 Å). Cl6 has 2 In at 2.58 and 3.10 Å (131° apart) and 2 Cs at 3.54 Å.", "DFT ends in this structure from a learned potential's guess, which lay near the starting structure.", "Formation energy: −1.508 eV per atom, from bcc Cs (space group Im-3m), tetragonal In (space group I4/mmm) and Cl₂ molecules.", "Magnetism: no moments survive from a start with parallel spins.", "Band gap (PBE): 1.87 eV, indirect, from a point near k = (0.29, 0.29, 0) to the zone-boundary point k = (0.5, 0, 0.5). The least direct gap is 2.02 eV, at the zone-boundary point k = (0.5, 0, 0.5). Here k is in the reciprocal axes of the conventional cell."]}, "run_times": {"this_calculation": ["The learned potential PET-MAD, first guess at the structure, which DFT may not use (50 atoms): 18 s on 4 vCPUs (AMD EPYC).", "PBE single point (50 atoms, 2×2×2 k-mesh, spin-polarised): 16 s on 16 vCPUs (AMD EPYC).", "PBE relaxation, 2 runs (50 atoms): 32 s (45 k-points, 2 steps) and 55 s (2×2×2 k-mesh, 17 steps) on 16 vCPUs (AMD EPYC).", "PBE single point with band energies, 3 runs (50 atoms, 2×2×2 k-mesh): from 29 s (bands at 34 k-points) to 42 s (bands at 51 k-points) on 16 vCPUs (AMD EPYC), summing to 1.8 min.", "Together these used 57 vCPU-minutes."]}}